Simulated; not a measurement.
{"formula": "CsCoInF6", "space_group": "Imma", "property": "effective masses", "method": {"name": "r²SCAN+U without spin–orbit coupling or phonons, as the bare bands' conductivity masses, averaged over each edge's carriers at 300 K", "program": "The DFT code and BoltzTraP2 26.3.1"}, "notes": ["A carrier's mass is the harmonic mean over directions.", "The distance to the next band is the least at one k-point, among the states within 0.1 eV of the edge.", "Spin–orbit coupling on its heavy atoms can change the masses markedly.", "The moments are held in their order, which a real crystal may have lost at 300 K. Another order, even of nearly the same energy, can halve or double a heavy mass.", "Values are capped at 50 mₑ. A heavier mass is only rough, and the interpolation's noise can make it far too light.", "These masses can depend strongly on the U, and with the same U two codes differed by a quarter in one of our tests. Real carriers in such a crystal may hop as small polarons, which are left out.", "The remaining notes are on the crystal's structure and ground state.", "In our tests on five chlorides and bromides, the gap in r²SCAN with a U was up to 1.5 eV too narrow. We have tested no fluoride, whose gap may be several eV too narrow.", "r²SCAN+U can choose the wrong magnetic order, or give one to a crystal that really has none."], "caution": "Some of these results are doubtful; see the notes after them.", "structure": {"cell": {"a": 7.476, "b": 7.74, "c": 10.846}, "sites": [["Cs", "4e", 0, 0.25, 0.5926], ["Co", "4c", 0.25, 0.25, 0.25], ["In", "4a", 0, 0, 0], ["F", "4e", 0, 0.25, 0.31], ["F", "4e", 0, 0.25, 0.9215], ["F", "16j", 0.2038, 0.0618, 0.1195]], "relaxed_in": "r²SCAN+U (U = 2.3 eV on Co)", "starting_structure": "a calculated one from the Alexandria database"}, "values": {"electron_mass_mₑ": 0.61, "electron_masses_by_direction_mₑ": {"along b": 0.56, "along a": 0.62, "along c": 0.64}, "electron_density_of_states_mass_mₑ": 0.6, "effective_density_of_conduction_states_at_300_K_per_cm3": 1.2e+19, "conduction_bottom_at": "Γ", "distance_to_the_next_conduction_band_of_its_spin_eV": 0.88, "hole_mass_mₑ": 8.5, "hole_masses_by_direction_mₑ": {"along a": 3.2, "along c": 39, "along b": "over 50"}, "hole_density_of_states_mass_mₑ": 9.7, "effective_density_of_valence_states_at_300_K_per_cm3": 7.6e+20, "valence_top_at": "Γ", "distance_to_the_next_valence_band_of_its_spin_eV": 0.13}, "ground_state": {"method": "r²SCAN+U", "program": "dft", "energy_above_hull_meV_per_atom": 0, "magnetic_order": "antiferromagnetic"}, "notes_on_the_results": {"notes": ["Holes, whose edge lies at Γ: 3.19 mₑ along a, 39.1 along c and 80 along b, with a harmonic mean of 8.54. Their density-of-states mass, with all bands and valleys, is 9.70 mₑ. At the edge's own wavevector, the next band of its spin lies 0.21 eV lower. Among the states within 0.1 eV of the edge, that vertical distance falls to about 0.13 eV."], "on_the_method": {"known_error": "We have no test on magnets or on bands as narrow as its holes', whose masses depend strongly on the functional and the U, and whose real carriers often hop as small polarons."}}, "run_times": {"this_property": ["r²SCAN+U single point with band energies, 5 runs (18 atoms, 5×5×5 k-mesh, spin-polarised): from 32 s (bands at 57 k-points) to 53 s (bands at 320 k-points) on 16 vCPUs, summing to 3.3 min.", "BoltzTraP2, band interpolation and Boltzmann transport (18 atoms, 6 bands, 469 irreducible k-points): 5 s on 4 vCPUs (Intel Xeon).", "Together these used 53 vCPU-minutes."]}}